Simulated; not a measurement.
{"formula": "RbFeF4", "space_group": "P4/mbm", "property": "magnetic ordering temperature, exchange couplings and magnons", "method": {"name": "r²SCAN+U (U = 2.5 eV on Fe) fit to collinear orders' energies, with a classical Monte Carlo", "program": "The DFT code and UppASD 6.0.2", "known_error": "On oxides and fluorides with a U it was mostly too low, and came within a quarter of the measured ordering temperature for 7 of 9 in our first test but only 1 of 11 in a second, where it gave 0.1 to 2 times the measured one, and it was far too high for a ferromagnetic iodide."}, "notes": ["The couplings are from the energies of collinear orders, with the relaxed crystal held. 14 runs were made, in cells of up to 24 atoms. The k-meshes have 27 to 54 points.", "The magnons are from linear spin-wave theory without anisotropy.", "The Curie–Weiss temperature is much rougher than an ordering temperature, and can have the wrong sign where couplings compete.", "A coupling's neighbours are the number of such pairs that an atom of its first site has, on average.", "With the same couplings, quantum spins S would have mean-field and Curie–Weiss temperatures (S + 1)/S times as large as these classical ones.", "With a U the couplings and magnons may still be too strong. Classical spins order too low, which can hide that in the temperature.", "The remaining notes are on the crystal's structure and ground state.", "A real form can lie above another if it is made at high pressure or temperature. DFT can also misrank two forms, as r²SCAN puts rutile above anatase, and hcp Co above bcc.", "In our tests on five chlorides and bromides, the gap in r²SCAN with a U was up to 1.5 eV too narrow. We have tested no fluoride, whose gap may be several eV too narrow.", "r²SCAN+U can choose the wrong magnetic order, or give one to a crystal that really has none."], "caution": "Some of these results are doubtful; see the notes after them.", "structure": {"cell": {"a": 5.363, "c": 6.443}, "sites": [["Rb", "2c", 0, 0.5, 0.5], ["Fe", "2a", 0, 0, 0], ["F", "4e", 0, 0, 0.2934], ["F", "4g", 0.1868, 0.6868, 0]], "relaxed_in": "r²SCAN+U (U = 2.5 eV on Fe)", "starting_structure": "a calculated one from the Materials Project"}, "values": {"neel_temperature_K": 183, "mean_field_temperature_K": 357, "curie_weiss_temperature_K": -371, "model_keeps_the_order": true, "magnon_bandwidth_meV": 37, "fastest_magnon_speed_km_per_s": 15, "slowest_magnon_speed_km_per_s": 3.7, "mean_spins_with_what_they_induce_μB": {"Fe": 5.0}, "chief_couplings": [{"pair": "Fe–Fe", "distance_Å": 3.79, "neighbours": 4, "spins": "opposed", "J_meV": -23.3}, {"pair": "Fe–Fe", "distance_Å": 5.36, "neighbours": 4, "spins": "parallel", "J_meV": -0.17}, {"pair": "Fe–Fe", "distance_Å": 6.44, "neighbours": 2, "spins": "opposed", "J_meV": -0.5}, {"pair": "Fe–Fe", "distance_Å": 7.48, "neighbours": 8, "spins": "parallel", "J_meV": -0.01}, {"pair": "Fe–Fe", "distance_Å": 7.58, "neighbours": 4, "spins": "parallel", "J_meV": -0.24}]}, "measured": ["Measured on RbFeF4 (phase not stated): Néel temperature 133 K (single crystal, Mössbauer spectroscopy).", "Measured on RbFeF4 (phase not stated): Néel temperature 133.4 K."], "ground_state": {"method": "r²SCAN+U", "program": "dft", "energy_above_hull_meV_per_atom": 7, "magnetic_order": "antiferromagnetic"}, "notes_on_the_results": {"notes": ["They are fitted to E = −Σ J e·e over pairs of unit vectors, so a positive J favours parallel spins. There are 5 couplings, out to 7.6 Å, which take in those of longer bonds. The fit misses the energies by 0.00 meV per spin, where those energies span 94 meV per spin.", "All of one atom's couplings add up to: Fe +92.4 meV. In such a sum each counts as positive where it favours this order. In the model, parallel spins lie 94 meV per spin above this order, with the structure held.", "In the model this order is stable against every small turn, so no spiral, canting or other order lies lower.", "In one direction its order has next to no stiffness, since its layers or chains are hardly coupled or since couplings cancel, and a lone layer or chain of such spins never quite orders. So the Monte Carlo's figure is only an estimate: the temperature at which the order spreads across the finite sample that was simulated, or across one of its layers. Whether and where the real crystal orders would depend on its anisotropy and on quantum fluctuations, which are left out.", "The remaining notes are on the crystal's structure and ground state.", "The crystal lies 7 meV per atom above another structure of this formula, a measured one (COD 1000439) in space group Pbcm."]}, "run_times": {"this_property": ["r²SCAN+U single point, 13 runs (spin-polarised): from 12 s (12 atoms, 54 k-points) to 37 s (24 atoms, 36 k-points) on 4 vCPUs (AMD EPYC), summing to 5.8 min.", "r²SCAN+U single point (24 atoms, 36 k-points, spin-polarised): 13 s on 16 vCPUs (AMD EPYC).", "UppASD, classical Heisenberg Monte Carlo temperature scan with the model's ground state and spin waves (4 spins and 44 couplings per cell, supercells of some thousands of spins): 28 s on 16 vCPUs (Intel Xeon).", "Together these used 34 vCPU-minutes."]}}